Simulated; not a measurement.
{"formula": "Bi2NiO6", "space_group": "P4_2/mnm", "property": "core-level shift in X-ray photoemission", "of": {"line": "Ni 2p", "reference": "NiAl, in space group 221"}, "method": {"name": "r²SCAN without a U or spin–orbit coupling, with a core electron lifted to the Fermi level on one atom in a supercell of 72 atoms, and the valence electrons relaxed (ΔSCF). Our own script subtracts the reference crystal's result", "program": "VASP 6.6.1", "known_error": "Our only tests on magnets were ten lines of Fe, Co, Ni, NiO, Co₃Sn₂S₂, CuBi₂O₄ and VN (to which r²SCAN gives moments), of which divalent Cu's lay 1.5 eV below the measured one, and the others from 0.7 below to 0.4 above, while in ionic oxides without moments most lines were about 1 eV too high."}, "notes": ["A positive shift is a higher binding energy than the reference's. The initial-state part is from the level's depth in the ground state, and the screening part is positive where the hole is screened less well than in the reference. Satellites, vibrations and surfaces are left out.", "The level's depth is from the crystal's own cell, and the screening part from two runs of the supercell with the same settings, with the hole and without. There the hole's atom is a species of its own, and the others may have softer PAW files.", "The reference was calculated at its measured structure.", "The remaining notes are on the crystal's structure and ground state.", "In our tests on oxides of divalent Mn or Ni, the gap in r²SCAN with a U was mostly too narrow, by up to 1.8 eV.", "r²SCAN+U can choose the wrong magnetic order, or give one to a crystal that really has none."], "caution": "Some of these results are doubtful; see the notes after them.", "values": {"binding_energy_from_the_fermi_level_eV": 853.13, "binding_energy_shift_eV": 0.33, "initial_state_part_eV": -0.64, "screening_part_eV": 0.97, "counted_from": "the Fermi level", "reference_counted_from": "the Fermi level"}, "structure": {"cell": {"a": 4.83, "c": 9.727}, "sites": [["Bi", "4e", 0, 0, 0.3329], ["Ni", "2a", 0, 0, 0], ["O", "4f", 0.3012, 0.3012, 0], ["O", "8j", 0.309, 0.309, 0.3366]], "relaxed_in": "r²SCAN+U (U = 2.4 eV on Ni)", "starting_structure": "a calculated one from the Materials Project"}, "ground_state": {"method": "r²SCAN+U", "program": "our DFT code", "energy_above_hull_meV_per_atom": 13, "magnetic_order": "antiferromagnetic"}, "notes_on_the_results": {"notes": ["The spins were started in the crystal's antiferromagnetic order, but without its U. The reference, NiAl, is calculated with no moments allowed, so any shift includes what the moments themselves do. The calculated moment on Ni, if it is real, would split the line into a multiplet. That is left out, since the level is averaged over both spins, so a spectrum's tallest peak may lie elsewhere. The hole changes its atom's valence moment from 1.6 to 0.3 μB. A real line then has satellites, and this is the energy of its best screened part.", "A magnetic oxide or halide that has no gap here may be a false metal, whose orbitals can rearrange throughout the supercell once the hole lowers the symmetry, and so make the hole too cheap. A cell of 36 atoms gives the same cost within 0.2 eV, which shows no sign of such a rearrangement. It doesn't tell whether the real crystal has a gap.", "Its ground state has a gap, but any that it has in VASP's r²SCAN is too narrow to be told from none on this mesh, so it is treated as a metal.", "The remaining notes are on the crystal's structure and ground state.", "The ground state's band edges weren't searched for again with spin–orbit coupling, so its gap with that may be too wide."]}, "run_times": {"this_property": ["VASP, r²SCAN ground state with its core levels, 2 runs: 33 s (2 atoms, 8,788 k-points) and 37 min (36 atoms, 192 k-points, spin-polarised) on 16 vCPUs.", "VASP, r²SCAN ΔSCF core-level binding energy from a ground state and a core-hole run, 3 runs: from 3.7 min (32 atoms, 4×4×4 k-mesh) to 93 min (72 atoms, 36 k-points, spin-polarised) on 16 vCPUs (AMD EPYC), summing to 2.7 h.", "Together these used 54 vCPU-hours.", "Its runs, timed or not, include those on its reference."]}}